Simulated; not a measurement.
{"material": "Ta₂C on AlGaN₂(000-1)", "family": "contacts to nitride semiconductors", "design": {"semiconductor": "AlGaN2", "face": "(000-1)", "contact": "Ta2C"}, "name": "Ta₂C on AlGaN₂(000-1)", "semiconductor": "AlGaN2", "semiconductor_face": "(000-1)", "contact": "Ta2C", "contact_structure": "relaxed from COD 8101059", "contact_space_group": "P-3m1", "spin": "none, so any magnetic order is left out", "terminating_element": null, "segregated_element": null, "method": "Periodic cells of alternating semiconductor and contact, each with two interfaces and its own orientation of the contact, which takes the strain. The learned potential PET-MAD chose each cell's endings and arrangement. Our DFT code then relaxed all but the semiconductor's middle in r²SCAN (PAW, 480 eV). A barrier joins r²SCAN's Fermi level to the bulk's HSE06 band edges through the electrostatic potential in that middle, with spin–orbit coupling in the valence edge. It is the named face's, and the interface energy is the mean of that face's and the opposite one's. The interface energy is against the bulk semiconductor and the strained contact, whose strain energy is the learned potential's, at the chemical potentials given, which are in the middle of any range that is left free, and against the pure element for any added atoms. That with no reservoir has each cell at the potentials that favour it least, of those that the two crystals allow with the difference between the two mixed elements held as given. A relaxation has settled once its forces are under 0.12 eV/Å and the next step promises under 0.03 eV, or once they are under 0.35 eV/Å and two steps have gained under 0.03 eV.", "check_against_measurements": {"summary": "This method failed its comparison with measurements on such contacts. Against published electron barriers of 13 contacts on GaN and AlN, it was 1.16 eV off (root mean square), though studies of n-type and p-type layers differ by more than that among themselves. Within one study, the difference between two contacts was 1.00 eV off, which is worse than the 0.42 eV of predicting none. AlGaN₂, BN, most compounds and interface energies are unchecked. That comparison came before the search was made to favour stoichiometric faces, and a rerun of most of its cases was still worse than predicting none. The calculated gaps of GaN and AlN are 3.15 and 5.61 eV, against a measured 3.43 (Liu et al., MRS Proceedings) and 6.02 (Physical Review B 82, 075208, 2010). So these values are this method's, and aren't known to be a real contact's.", "properties": {}}, "notes": ["across this face the ordered alloy is a stack of pure planes, and each face is tried with only three of its four endings, so which parent compound's layer the contact meets, and a surplus of up to a plane, needn't be a preference", "on this polar face the barrier is rough, as the potential's slope in the semiconductor's middle is followed in a straight line to the face", "every interface is clean and at 0 K; the search lets the outer 3 to 4 Å of each crystal mix, which for a reactive metal can take up most or all of the contact, as that may be only 11 Å thick", "the search is short and can miss the lowest arrangement, and the barriers have no image lowering or band bending", "the k-mesh is shifted to leave out the zone's centre, so states at a band's very edge aren't sampled; a negative barrier means that the Fermi level lies in the band, and its size is rough", "VASP supplied the band edges' small steps from the k-mesh to the true extrema, and the spin–orbit shift", "the two mixed elements' chemical potentials differ as the energies of formation of AlN and GaN do, or as nearly as the contact allows", "in choosing the cells, any more or less N than a stoichiometric face has was priced at whichever end of the semiconductor's range of chemical potentials favours it least", "AlGaN₂ is an ordered crystal, which stands for the alloy with equal parts", "the search could add or remove outer atoms, so the element that meets the contact needn't be the one that usually ends this face"], "caution": "Some of these results are doubtful; see the notes after them.", "electron_barrier_eV": 1.57, "hole_barrier_eV": 2.61, "hse06_band_gap_eV": 4.18, "interface_energy_J_per_m2": -0.53, "interface_energy_with_no_reservoir_J_per_m2": 0.54, "values_are": "means over the cells", "cells_without_a_result": 0, "barrier_standard_error_eV": 0.19, "barrier_standard_error_is": "from the 0.27 eV by which such a contact's cells usually scatter", "chemical_potentials_against_the_elements_eV": {"Al": -2.6, "Ga": -0.65, "N": -0.65, "Ta": -0.55, "C": -1.1}, "cells": [{"contact_face": "(0001)", "contact_strains_percent": [1.1, 1.1], "area_angstrom2": 25.7, "formula": "C9Al12Ga12N29Ta21", "electron_barrier_eV": 1.48, "hole_barrier_eV": 2.71, "interface_energy_J_per_m2": -0.81, "rough_electron_barrier_at_the_opposite_face_eV": 2.13, "k_mesh": [6, 6, 1], "largest_force_eV_per_angstrom": 0.118, "relaxation_settled": true, "thickest_mixed_layer_angstrom": 0.5, "contact_atoms": 30, "contact_atoms_over_3.6_angstrom_from_the_semiconductors": 19, "structure_from_the_learned_potential": {"lattice_angstrom": [[4.718, 2.724, 0.0], [-4.718, 2.724, 0.0], [1.578, 0.919, 38.424]], "species": ["Ta", "Ta", "Ta", "C", "C", "C", "Ta", "Ta", "Ta", "N", "N", "N", "Ga", "Ga", "Ga", "N", "N", "N", "Al", "Al", "Al", "N", "N", "N", "Ga", "Ga", "Ga", "N", "N", "N", "Al", "Al", "Al", "N", "N", "N", "Ga", "Ga", "Ga", "N", "N", "N", "Al", "Al", "Al", "N", "N", "N", "Ga", "Ga", "Ga", "N", "N", "N", "Al", "Al", "Al", "N", "N", "N", "Ta", "Ta", "Ta", "N", "N", "Ta", "Ta", "Ta", "C", "C", "C", "Ta", "Ta", "Ta", "Ta", "Ta", "Ta", "C", "C", "C", "Ta", "Ta", "Ta"], "cartesian_positions_angstrom": [[3.147, 3.632, -13.49], [-3.144, 3.632, -13.49], [0.002, 3.632, -13.49], [1.575, 4.54, -12.276], [0.002, 1.816, -12.276], [-1.57, 4.54, -12.276], [-1.569, 2.724, -10.975], [4.722, 2.724, -10.975], [1.577, 2.724, -10.975], [0.003, 3.629, -9.867], [-3.142, 3.629, -9.867], [3.148, 3.628, -9.867], [0.001, 3.631, -7.922], [1.573, 0.907, -7.922], [-1.572, 0.907, -7.922], [-1.573, 2.723, -7.28], [1.573, 2.723, -7.28], [0.0, -0.001, -7.28], [-1.572, 2.723, -5.377], [0.001, -0.001, -5.377], [1.574, 2.724, -5.377], [-3.145, 3.632, -4.815], [-1.572, 0.906, -4.815], [-0.0, 3.631, -4.815], [-3.145, 3.632, -2.846], [-1.573, 0.908, -2.846], [0.0, 3.632, -2.846], [-1.573, 2.724, -2.178], [0.0, 0.0, -2.178], [1.573, 2.724, -2.178], [-1.573, 2.724, -0.286], [0.0, 0.0, -0.286], [1.573, 2.724, -0.286], [-3.145, 3.632, 0.286], [-1.573, 0.908, 0.286], [0.0, 3.632, 0.286], [-3.145, 3.632, 2.252], [-1.573, 0.908, 2.252], [0.0, 3.632, 2.252], [-1.573, 2.724, 2.919], [0.0, 0.0, 2.919], [1.573, 2.724, 2.919], [-1.572, 2.725, 4.804], [0.002, 0.0, 4.804], [1.574, 2.725, 4.804], [-3.145, 3.632, 5.394], [-1.572, 0.908, 5.394], [0.001, 3.631, 5.394], [0.001, 3.633, 7.342], [-1.572, 0.909, 7.342], [1.573, 0.908, 7.341], [1.573, 2.724, 8.028], [-1.572, 2.726, 8.028], [-0.0, 0.002, 8.029], [1.575, 2.728, 9.896], [-1.573, 2.724, 9.896], [-4.713, 2.724, 9.897], [-0.002, 3.63, 10.505], [-1.568, 0.907, 10.506], [1.575, 0.913, 10.507], [0.17, 3.741, 12.611], [-1.735, 1.013, 12.612], [-3.145, 3.429, 12.613], [3.14, 1.821, 13.03], [0.009, 1.826, 13.03], [0.002, 1.821, 15.142], [3.147, 1.823, 15.142], [-3.143, 1.822, 15.131], [-1.569, 2.732, 16.388], [0.001, 0.008, 16.389], [1.575, 2.73, 16.389], [-1.573, 0.916, 17.614], [0.005, 3.639, 17.614], [1.575, 0.911, 17.614], [-3.141, 1.827, 20.039], [3.15, 1.827, 20.038], [0.004, 1.827, 20.038], [-1.569, 2.735, 21.278], [0.004, 0.011, 21.278], [1.577, 2.734, 21.278], [-1.569, 0.917, 22.517], [0.004, 3.641, 22.517], [1.577, 0.917, 22.517]]}, "structure_relaxed_in_r2scan": {"lattice_angstrom": [[4.718, 2.724, 0.0], [-4.718, 2.724, 0.0], [1.576, 0.912, 38.487]], "species": ["Ta", "Ta", "Ta", "C", "C", "C", "Ta", "Ta", "Ta", "N", "N", "N", "Ga", "Ga", "Ga", "N", "N", "N", "Al", "Al", "Al", "N", "N", "N", "Ga", "Ga", "Ga", "N", "N", "N", "Al", "Al", "Al", "N", "N", "N", "Ga", "Ga", "Ga", "N", "N", "N", "Al", "Al", "Al", "N", "N", "N", "Ga", "Ga", "Ga", "N", "N", "N", "Al", "Al", "Al", "N", "N", "N", "Ta", "Ta", "Ta", "N", "N", "Ta", "Ta", "Ta", "C", "C", "C", "Ta", "Ta", "Ta", "Ta", "Ta", "Ta", "C", "C", "C", "Ta", "Ta", "Ta"], "cartesian_positions_angstrom": [[3.146, 3.634, -13.489], [-3.145, 3.634, -13.489], [0.0, 3.634, -13.488], [1.573, 4.54, -12.27], [0.0, 1.815, -12.27], [-1.572, 4.54, -12.27], [-1.572, 2.717, -10.996], [4.719, 2.717, -10.996], [1.573, 2.717, -10.996], [0.0, 3.632, -9.87], [-3.145, 3.632, -9.87], [3.146, 3.632, -9.87], [0.0, 3.632, -7.938], [1.573, 0.908, -7.938], [-1.572, 0.908, -7.938], [-1.572, 2.724, -7.273], [1.573, 2.724, -7.273], [0.0, 0.0, -7.273], [-1.573, 2.724, -5.384], [-0.0, -0.0, -5.384], [1.573, 2.724, -5.384], [-3.146, 3.632, -4.803], [-1.572, 0.909, -4.803], [0.0, 3.632, -4.803], [-3.145, 3.632, -2.846], [-1.573, 0.908, -2.846], [0.0, 3.632, -2.846], [-1.573, 2.724, -2.178], [0.0, 0.0, -2.178], [1.573, 2.724, -2.178], [-1.573, 2.724, -0.286], [0.0, 0.0, -0.286], [1.573, 2.724, -0.286], [-3.145, 3.632, 0.286], [-1.573, 0.908, 0.286], [0.0, 3.632, 0.286], [-3.145, 3.632, 2.252], [-1.573, 0.908, 2.252], [0.0, 3.632, 2.252], [-1.573, 2.724, 2.919], [0.0, 0.0, 2.919], [1.573, 2.724, 2.919], [-1.572, 2.722, 4.811], [0.001, -0.002, 4.811], [1.573, 2.722, 4.81], [-3.144, 3.631, 5.387], [-1.572, 0.906, 5.386], [0.001, 3.63, 5.386], [0.003, 3.628, 7.346], [-1.572, 0.904, 7.346], [1.574, 0.904, 7.346], [1.574, 2.719, 8.014], [-1.569, 2.72, 8.007], [0.0, -0.004, 8.007], [1.575, 2.71, 9.908], [-1.586, 2.727, 9.901], [-4.7, 2.727, 9.901], [0.0, 3.632, 10.469], [-1.568, 0.908, 10.468], [1.576, 0.898, 10.471], [-0.055, 3.772, 12.553], [-1.51, 1.045, 12.55], [-3.143, 3.26, 12.625], [2.938, 1.897, 13.034], [0.212, 1.898, 13.033], [0.016, 1.841, 15.15], [3.136, 1.841, 15.15], [-3.143, 1.828, 15.172], [-1.566, 2.741, 16.415], [-0.0, 0.017, 16.414], [1.576, 2.726, 16.409], [-1.57, 0.921, 17.634], [0.004, 3.645, 17.634], [1.576, 0.918, 17.632], [-3.142, 1.828, 20.085], [3.149, 1.829, 20.086], [0.004, 1.829, 20.086], [-1.568, 2.734, 21.323], [0.003, 0.01, 21.323], [1.576, 2.733, 21.324], [-1.569, 0.917, 22.56], [0.003, 3.641, 22.56], [1.576, 0.915, 22.56]]}}, {"contact_face": "(0001)", "contact_strains_percent": [1.1, 1.1], "area_angstrom2": 25.7, "formula": "C9Al12Ga12N27Ta18", "electron_barrier_eV": 1.67, "hole_barrier_eV": 2.51, "interface_energy_J_per_m2": -0.25, "rough_electron_barrier_at_the_opposite_face_eV": 2.19, "k_mesh": [6, 6, 1], "largest_force_eV_per_angstrom": 0.093, "relaxation_settled": true, "thickest_mixed_layer_angstrom": 0.0, "contact_atoms": 27, "contact_atoms_over_3.6_angstrom_from_the_semiconductors": 18, "structure_from_the_learned_potential": {"lattice_angstrom": [[4.718, 2.724, 0.0], [-4.718, 2.724, 0.0], [-3.142, 0.003, 35.864]], "species": ["Ta", "Ta", "Ta", "C", "C", "C", "Ta", "Ta", "Ta", "N", "N", "N", "Ga", "Ga", "Ga", "N", "N", "N", "Al", "Al", "Al", "N", "N", "N", "Ga", "Ga", "Ga", "N", "N", "N", "Al", "Al", "Al", "N", "N", "N", "Ga", "Ga", "Ga", "N", "N", "N", "Al", "Al", "Al", "N", "N", "N", "Ga", "Ga", "Ga", "N", "N", "N", "Al", "Al", "Al", "N", "N", "N", "Ta", "Ta", "Ta", "C", "C", "C", "Ta", "Ta", "Ta", "Ta", "Ta", "Ta", "C", "C", "C", "Ta", "Ta", "Ta"], "cartesian_positions_angstrom": [[-0.001, 3.628, -13.488], [-3.146, 3.628, -13.488], [-1.574, 0.904, -13.488], [-1.571, 2.721, -12.276], [-4.716, 2.721, -12.276], [1.574, 2.721, -12.276], [0.002, 1.812, -10.975], [3.147, 1.812, -10.974], [-3.144, 1.812, -10.974], [-3.143, 3.626, -9.867], [3.147, 3.626, -9.867], [0.002, 3.626, -9.867], [1.574, 0.907, -7.921], [-1.572, 0.907, -7.921], [0.001, 3.631, -7.921], [0.0, -0.001, -7.28], [1.573, 2.723, -7.28], [-1.572, 2.723, -7.28], [-1.572, 2.723, -5.378], [0.001, -0.0, -5.378], [1.574, 2.723, -5.378], [-3.145, 3.631, -4.814], [-1.573, 0.907, -4.814], [0.0, 3.631, -4.814], [-3.145, 3.632, -2.846], [-1.573, 0.908, -2.846], [0.0, 3.632, -2.846], [-1.573, 2.724, -2.178], [0.0, 0.0, -2.178], [1.573, 2.724, -2.178], [-1.573, 2.724, -0.286], [0.0, 0.0, -0.286], [1.573, 2.724, -0.286], [-3.145, 3.632, 0.286], [-1.573, 0.908, 0.286], [0.0, 3.632, 0.286], [-3.145, 3.632, 2.252], [-1.573, 0.908, 2.252], [0.0, 3.632, 2.252], [-1.573, 2.724, 2.919], [0.0, 0.0, 2.919], [1.573, 2.724, 2.919], [-1.571, 2.725, 4.804], [0.001, 0.0, 4.804], [1.574, 2.724, 4.804], [-3.145, 3.632, 5.394], [-1.572, 0.908, 5.394], [0.001, 3.632, 5.394], [-1.572, 0.909, 7.342], [0.001, 3.633, 7.342], [-3.145, 3.633, 7.342], [0.0, 0.001, 8.027], [1.573, 2.725, 8.027], [-1.573, 2.725, 8.027], [-4.716, 2.726, 9.902], [1.575, 2.726, 9.902], [-1.57, 2.726, 9.902], [-3.143, 3.633, 10.49], [-1.57, 0.909, 10.49], [0.002, 3.633, 10.49], [1.574, 0.908, 12.585], [0.002, 3.632, 12.585], [-1.571, 0.908, 12.585], [-1.57, 2.722, 13.792], [-4.716, 2.722, 13.792], [1.575, 2.722, 13.792], [0.002, 1.814, 15.045], [1.575, 4.538, 15.045], [-1.57, 4.538, 15.045], [-1.572, 0.909, 17.481], [1.573, 0.909, 17.481], [0.0, 3.633, 17.481], [-1.57, 2.725, 18.717], [1.575, 2.725, 18.717], [-4.716, 2.725, 18.717], [0.002, 1.816, 19.957], [-1.571, 4.54, 19.957], [-3.143, 1.816, 19.957]]}, "structure_relaxed_in_r2scan": {"lattice_angstrom": [[4.718, 2.724, 0.0], [-4.718, 2.724, 0.0], [-3.145, -0.008, 35.904]], "species": ["Ta", "Ta", "Ta", "C", "C", "C", "Ta", "Ta", "Ta", "N", "N", "N", "Ga", "Ga", "Ga", "N", "N", "N", "Al", "Al", "Al", "N", "N", "N", "Ga", "Ga", "Ga", "N", "N", "N", "Al", "Al", "Al", "N", "N", "N", "Ga", "Ga", "Ga", "N", "N", "N", "Al", "Al", "Al", "N", "N", "N", "Ga", "Ga", "Ga", "N", "N", "N", "Al", "Al", "Al", "N", "N", "N", "Ta", "Ta", "Ta", "C", "C", "C", "Ta", "Ta", "Ta", "Ta", "Ta", "Ta", "C", "C", "C", "Ta", "Ta", "Ta"], "cartesian_positions_angstrom": [[0.0, 3.63, -13.483], [-3.145, 3.63, -13.483], [-1.573, 0.906, -13.483], [-1.573, 2.726, -12.267], [-4.718, 2.726, -12.267], [1.573, 2.726, -12.267], [0.0, 1.827, -10.99], [3.146, 1.827, -10.99], [-3.145, 1.827, -10.99], [-3.145, 3.631, -9.865], [3.146, 3.631, -9.865], [0.0, 3.631, -9.865], [1.573, 0.907, -7.933], [-1.573, 0.907, -7.933], [0.0, 3.631, -7.933], [0.0, -0.001, -7.272], [1.573, 2.723, -7.272], [-1.573, 2.723, -7.272], [-1.573, 2.724, -5.383], [-0.0, -0.0, -5.383], [1.573, 2.724, -5.383], [-3.145, 3.632, -4.801], [-1.573, 0.908, -4.801], [0.0, 3.632, -4.801], [-3.145, 3.632, -2.846], [-1.573, 0.908, -2.846], [0.0, 3.632, -2.846], [-1.573, 2.724, -2.178], [0.0, 0.0, -2.178], [1.573, 2.724, -2.178], [-1.573, 2.724, -0.286], [0.0, 0.0, -0.286], [1.573, 2.724, -0.286], [-3.145, 3.632, 0.286], [-1.573, 0.908, 0.286], [0.0, 3.632, 0.286], [-3.145, 3.632, 2.252], [-1.573, 0.908, 2.252], [0.0, 3.632, 2.252], [-1.573, 2.724, 2.919], [0.0, 0.0, 2.919], [1.573, 2.724, 2.919], [-1.573, 2.724, 4.812], [0.0, -0.0, 4.812], [1.573, 2.724, 4.812], [-3.145, 3.632, 5.386], [-1.572, 0.908, 5.386], [0.0, 3.632, 5.386], [-1.572, 0.908, 7.349], [0.0, 3.632, 7.349], [-3.145, 3.632, 7.349], [0.0, 0.0, 8.009], [1.573, 2.724, 8.009], [-1.572, 2.724, 8.009], [-4.718, 2.724, 9.905], [1.573, 2.724, 9.905], [-1.572, 2.724, 9.905], [-3.145, 3.631, 10.459], [-1.572, 0.907, 10.459], [0.0, 3.631, 10.459], [1.573, 0.909, 12.559], [0.0, 3.633, 12.559], [-1.572, 0.909, 12.559], [-1.572, 2.724, 13.829], [-4.718, 2.724, 13.829], [1.573, 2.724, 13.829], [0.0, 1.816, 15.039], [1.573, 4.54, 15.039], [-1.572, 4.54, 15.039], [-1.572, 0.902, 17.508], [1.573, 0.902, 17.508], [0.001, 3.626, 17.508], [-1.572, 2.722, 18.74], [1.573, 2.722, 18.74], [-4.718, 2.722, 18.74], [0.001, 1.817, 19.977], [-1.572, 4.541, 19.977], [-3.145, 1.817, 19.977]]}}], "notes_on_the_results": {"notes": ["in cells 1 and 2 the two interfaces together hold much more N than the semiconductor's formula gives, as the search could add and remove atoms; a real contact with less N to draw on could have another barrier", "a negative interface energy may mean that the two crystals gain by reacting, or may come from where a free chemical potential was put in its range. The barrier is that of the arrangements found, and another search could give a different one", "the search could add or remove atoms at the chemical potentials given, as if from a reservoir, and the interface energy includes what that gained; had the two crystals been their only source, with pure elements left over or the alloy's proportions shifted, the same cells would give 0.54 J/m², or less if those elements reacted in turn"]}, "run_times": ["structure search with the learned potential PET-MAD, 3 runs (78 to 182 atoms): 330 to 778 s each on 16 vCPUs (AMD EPYC, Intel Xeon).", "r²SCAN relaxation in our DFT code, 2 runs (78 to 83 atoms): 159 to 183 s each on 16 vCPUs (AMD EPYC, Intel Xeon).", "r²SCAN single point in our DFT code (83 atoms): 194 s on 16 vCPUs (AMD EPYC).", "r²SCAN single point in our DFT code (78 atoms): 62 s on 16 vCPUs (AMD EPYC)."]}